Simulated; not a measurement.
{"material": "amorphous B₅₁Ca₄₉ oxide", "family": "silicate glasses and oxynitrides", "design": {"base": "B", "second": "Ca", "second_percent": 49, "third": null, "third_percent": 0, "fourth": null, "fourth_percent": 0, "nitrogen": 0}, "nominal_atomic_percent": {"B": 22.62, "Ca": 21.73, "O": 55.65}, "method": "One cell of this glass, which learned potentials quenched from the melt and DFT then relaxed. One cell's values scatter about the glass's. Springs kept the hot anions from pairing. So fast a quench leaves more disorder than a real glass has, and the composition may really crystallise or unmix. VASP then calculated the cells in r²SCAN+rVV10 at one k-point, without spin. A cell counts as relaxed if no force is over 0.15 eV/Å. A learned potential proposes how the ions follow a strain or a field, and directions in which it slides are pinned. That can leave one cell's modulus a fifth too high. The moduli are Voigt's averages, an upper bound. Neighbours are counted within 1.32 times the cation's usual distance to its three nearest anions, and their means are over the cations. The mean bond length averages each kind of bond's median. The formation energy is from the elements' crystals and molecules, whose runs had their own cutoff and k-meshes, with no correction. The electrons' responses are plain r²SCAN's. The spectrum is of independent electrons on a finer mesh, with the empty bands raised by HSE06's shift. Tauc's line is fitted where α is 30,000 to 200,000 per cm, and no gap is given where it ends well below the cells' lowest transitions. The index is at 633 nm, from ε∞ in a finite field, with that spectrum's dispersion.", "check_against_measurements": {"summary": "Against measurements on dense films and bulk glasses of oxides and oxynitrides, this method's mean error, and its root-mean-square error in a change, were: density 1% low and 5% (45 cases); Young's modulus 18% low and 21% (29 cases); index 1% high and 3% (34 cases); dielectric constant κ 3% low and 37% (76 cases); Tauc gap 13% low and 23% (31 cases, and 1 with no value). Over amorphous materials of all sorts, they were 1% high and 2% for 50 bond lengths, and 1% high and 13% for 53 coordination numbers. No formation energy or thermal conductivity was compared.", "properties": {"density": {"bar": "met", "least_change_taken_as_resolved": "12%"}, "Young's modulus": {"bar": "missed, with an error in a change of 21% (23% among films), against a bar of 11% and 64% for predicting no change", "least_change_taken_as_resolved": "26%"}, "refractive index": {"bar": "missed, with an error in a change of 4.1% among films, against a bar of 3.5% and 19% for predicting no change", "least_change_taken_as_resolved": "7%"}, "dielectric constant κ": {"bar": "missed, with an error in a change of 37% (45% among films), against a bar of 15% and 90% for predicting no change", "least_change_taken_as_resolved": "57%"}, "Tauc gap": {"bar": "missed, with an error in a change of 23%, against a bar of 9% and 39% for predicting no change", "least_change_taken_as_resolved": "26%"}, "mean bond length": {"bar": "missed, with an error in a change of 2.7% among films, against a bar of 2% and 22% for predicting no change", "least_change_taken_as_resolved": "4%"}, "mean coordination number": {"bar": "missed, with an error in a change of 13% (15% among films), against a bar of 10% and 69% for predicting no change", "least_change_taken_as_resolved": "17%"}}}, "atoms_in_the_cell": {"B": 22, "Ca": 21, "O": 54}, "density_g_per_cm3": 2.832, "youngs_modulus_gpa": 67.593, "mean_coordination": 4.884, "mean_bond_length_angstrom": 2.079, "formation_energy_ev_per_atom": -3.015, "bulk_modulus_gpa": 66.033, "shear_modulus_gpa": 25.423, "failures": [], "structure_from_the_learned_potential": {"cubic_cell_side_angstrom": 10.476, "positions_angstrom": {"B": [[0.236, 9.084, 9.975], [9.799, 5.803, 4.232], [8.603, 7.687, 9.358], [7.083, 9.012, 3.699], [7.585, 4.877, 6.064], [4.772, 8.652, 4.669], [6.151, 4.206, 1.33], [2.905, 2.658, 10.299], [2.1, 0.822, 4.456], [2.669, 9.409, 6.111], [1.132, 7.725, 6.645], [8.378, 2.339, 0.159], [4.268, 4.39, 5.494], [4.699, 5.508, 10.257], [0.316, 2.881, 8.237], [0.44, 4.079, 2.85], [0.695, 8.298, 1.591], [9.902, 4.068, 10.279], [8.441, 0.507, 4.645], [3.259, 0.034, 2.521], [5.594, 9.117, 9.332], [6.811, 10.176, 7.587]], "Ca": [[7.882, 2.092, 7.126], [4.821, 8.225, 1.396], [10.264, 5.585, 7.612], [3.377, 3.939, 7.958], [8.06, 9.648, 0.889], [3.537, 2.94, 2.702], [8.621, 6.412, 1.724], [5.683, 1.723, 10.088], [0.203, 9.03, 4.161], [0.012, 10.27, 7.406], [8.007, 3.04, 3.028], [5.094, 1.192, 5.352], [6.13, 5.955, 4.038], [6.884, 5.557, 8.614], [2.522, 6.179, 4.188], [0.476, 1.117, 1.437], [3.725, 7.359, 7.576], [2.95, 10.253, 9.648], [0.401, 2.882, 5.426], [1.876, 5.826, 0.649], [8.095, 7.977, 6.236]], "O": [[2.587, 9.52, 7.494], [8.234, 4.356, 7.183], [2.482, 1.921, 0.891], [3.595, 1.986, 9.273], [6.286, 8.957, 8.112], [10.211, 9.249, 1.858], [8.82, 3.656, 0.579], [8.091, 10.147, 7.127], [0.154, 5.372, 5.219], [4.303, 0.635, 3.131], [5.763, 4.564, 0.014], [4.142, 6.156, 0.822], [9.87, 5.056, 2.997], [10.37, 8.246, 6.374], [9.447, 8.83, 9.468], [0.704, 10.312, 9.757], [4.766, 3.31, 6.17], [10.248, 5.35, 10.21], [6.924, 8.393, 2.526], [1.132, 3.745, 7.591], [1.245, 7.478, 2.497], [10.148, 1.952, 7.497], [1.795, 10.432, 5.496], [9.726, 0.745, 4.97], [3.583, 5.405, 6.151], [2.125, 8.029, 5.657], [6.808, 6.03, 6.258], [1.701, 4.51, 2.627], [6.853, 5.08, 2.097], [2.422, 2.094, 4.662], [6.065, 9.949, 10.321], [4.578, 5.734, 8.913], [6.02, 0.801, 7.534], [0.011, 2.81, 3.027], [5.873, 2.937, 1.71], [8.978, 6.888, 4.17], [7.781, 7.434, 10.398], [4.377, 7.675, 3.852], [8.576, 1.367, 1.098], [0.943, 8.09, 0.201], [7.726, 2.237, 9.472], [7.678, 4.305, 4.848], [4.074, 9.428, 5.575], [3.223, 9.728, 1.433], [4.369, 4.543, 4.112], [8.257, 9.677, 4.03], [6.176, 8.959, 4.762], [0.03, 2.994, 9.611], [4.439, 8.462, 9.519], [1.952, 0.235, 3.177], [1.468, 6.981, 7.711], [2.784, 4.001, 10.214], [8.594, 6.99, 8.223], [7.399, 1.37, 4.715]]}}, "structure_relaxed_by_dft": {"cubic_cell_side_angstrom": 10.444, "positions_angstrom": {"B": [[0.239, 9.067, 9.955], [9.769, 5.795, 4.218], [8.568, 7.66, 9.333], [7.076, 8.975, 3.685], [7.556, 4.863, 6.051], [4.757, 8.628, 4.655], [6.134, 4.187, 1.319], [2.893, 2.652, 10.267], [2.096, 0.836, 4.446], [2.655, 9.383, 6.097], [1.126, 7.693, 6.622], [8.348, 2.334, 0.156], [4.283, 4.381, 5.478], [4.669, 5.471, 10.225], [0.314, 2.866, 8.23], [0.444, 4.074, 2.836], [0.712, 8.275, 1.588], [9.86, 4.07, 10.264], [8.421, 0.512, 4.629], [3.247, 0.028, 2.515], [5.573, 9.073, 9.295], [6.786, 10.137, 7.552]], "Ca": [[7.847, 2.092, 7.097], [4.811, 8.18, 1.395], [10.236, 5.569, 7.596], [3.363, 3.93, 7.923], [8.025, 9.625, 0.898], [3.543, 2.943, 2.688], [8.578, 6.415, 1.733], [5.661, 1.718, 10.05], [0.207, 9.012, 4.145], [0.008, 10.239, 7.398], [7.979, 3.023, 3.018], [5.08, 1.196, 5.339], [6.133, 5.956, 4.015], [6.856, 5.55, 8.593], [2.523, 6.159, 4.175], [0.469, 1.127, 1.426], [3.734, 7.338, 7.54], [2.942, 10.217, 9.622], [0.391, 2.877, 5.417], [1.864, 5.823, 0.655], [8.064, 7.951, 6.22]], "O": [[2.563, 9.481, 7.483], [8.207, 4.346, 7.175], [2.483, 1.909, 0.895], [3.574, 1.979, 9.232], [6.264, 8.909, 8.069], [10.183, 9.223, 1.841], [8.777, 3.654, 0.589], [8.068, 10.116, 7.091], [0.163, 5.366, 5.205], [4.299, 0.623, 3.13], [5.744, 4.534, 10.444], [4.125, 6.118, 0.834], [9.854, 5.063, 2.976], [10.33, 8.216, 6.358], [9.419, 8.795, 9.455], [0.7, 10.302, 9.734], [4.792, 3.31, 6.169], [10.207, 5.355, 10.189], [6.914, 8.336, 2.518], [1.132, 3.729, 7.576], [1.247, 7.453, 2.505], [10.103, 1.944, 7.487], [1.787, 10.415, 5.488], [9.707, 0.757, 4.957], [3.58, 5.392, 6.127], [2.111, 8.006, 5.626], [6.769, 6.012, 6.239], [1.711, 4.495, 2.614], [6.833, 5.065, 2.085], [2.423, 2.109, 4.655], [6.048, 9.922, 10.273], [4.546, 5.709, 8.88], [5.989, 0.792, 7.513], [0.003, 2.806, 3.015], [5.856, 2.915, 1.701], [8.933, 6.876, 4.163], [7.728, 7.406, 10.363], [4.358, 7.654, 3.834], [8.543, 1.359, 1.096], [0.973, 8.074, 0.198], [7.7, 2.238, 9.432], [7.674, 4.292, 4.833], [4.063, 9.401, 5.567], [3.21, 9.682, 1.431], [4.388, 4.53, 4.094], [8.246, 9.654, 3.999], [6.167, 8.926, 4.751], [0.025, 2.987, 9.604], [4.419, 8.415, 9.493], [1.941, 0.248, 3.167], [1.477, 6.945, 7.683], [2.776, 3.999, 10.19], [8.567, 6.964, 8.193], [7.37, 1.366, 4.7]]}}, "run_times": ["melt and quench on the learned potential PET-MAD-S 1.6 (with VASP's single points, to correct its pressure), 6 runs (97 to 99 atoms): 5,561 to 5,909 s each on 4 vCPUs (AMD EPYC).", "r²SCAN+rVV10 relaxation in VASP, 6 runs (97 to 99 atoms): 267 to 1,005 s each on 16 vCPUs (AMD EPYC).", "r²SCAN response to a field in VASP, 4 runs (97 to 99 atoms): 1,252 to 1,696 s each on 16 vCPUs (AMD EPYC).", "r²SCAN+rVV10 force constants in VASP, 4 runs (97 to 99 atoms): 440 to 664 s each on 16 vCPUs (AMD EPYC, Intel Xeon).", "r²SCAN+rVV10 elastic constants in VASP, with no result: 1,174 s on 16 vCPUs (AMD EPYC).", "HSE06 levels in VASP, 4 runs (97 to 99 atoms): 143 to 219 s each on 16 vCPUs (AMD EPYC).", "r²SCAN optical spectrum in VASP, 4 runs (97 to 99 atoms): 506 to 567 s each on 16 vCPUs (AMD EPYC).", "r²SCAN+rVV10 elastic constants in VASP, 5 runs (97 to 99 atoms): 674 to 1,887 s each on 16 vCPUs (AMD EPYC)."]}